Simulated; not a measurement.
{"series": "Ions by the loss of Cl from M(SiMe3)Cl, in the gas", "what_changes": "the central atom, M", "about": "These values are gathered from the members' own records, and the series may have further members that aren't given here. A pair of members is compared in the methods that have both. The methods disagree on it if two put it in opposite orders, each by more than any stated margin, and it's otherwise too close to tell if one is within that margin. Signs are counted likewise. A percentage is null where the mean size is within the margin. Agreement between methods doesn't show that they're right.", "quantities": [{"quantity": "the threshold at 0 K of dissociative attachment, with the electron on what is lost, in eV", "methods_and_checks": ["A threshold is the least energy that an electron has to bring for the parts at rest, with no barrier or resonance calculated, and a negative one means that the step gives out energy. Single points in PySCF, in a triple-zeta basis with diffuse functions (quadruple zeta for CCSD(T)), on ωB97X-D3(BJ) structures, with a shared spin–orbit shift and, unless the value is vertical, zero-point energy. A member may never have been made. Each ion has the lowest form that any start reached. Other isomers weren't searched for, and may lie lower. Thresholds of attachment aren't checked against measurements."], "members": [{"member": "e⁻ + Mg(SiMe3)Cl → Mg(SiMe3) + Cl⁻", "ωB97M-V": 1.37, "PBE0-D3(BJ)": 1.23, "r²SCAN-D4": 1.26, "B2GP-PLYP-D3(BJ)": 1.31, "CCSD(T)": 1.39}, {"member": "e⁻ + Al(SiMe3)Cl → Al(SiMe3) + Cl⁻", "ωB97M-V": 0.39, "PBE0-D3(BJ)": 0.64, "r²SCAN-D4": 0.8, "B2GP-PLYP-D3(BJ)": 0.52, "CCSD(T)": 0.43}, {"member": "e⁻ + Se(SiMe3)Cl → Se(SiMe3) + Cl⁻", "ωB97M-V": -0.96, "PBE0-D3(BJ)": -0.85, "r²SCAN-D4": -0.94, "B2GP-PLYP-D3(BJ)": -0.94, "CCSD(T)": -0.93}, {"member": "e⁻ + Te(SiMe3)Cl → Te(SiMe3) + Cl⁻", "ωB97M-V": -0.99, "PBE0-D3(BJ)": -0.89, "r²SCAN-D4": -0.98, "B2GP-PLYP-D3(BJ)": -0.96, "CCSD(T)": -0.96}], "agreement": {"margin": 0.05, "all methods": {"on_each_member's_sign": {"agree": 4, "disagree": 0}, "on_each_pair's_order": {"agree": 5, "disagree": 0, "too_close_to_tell": 1}}, "PBE0-D3(BJ) against ωB97M-V": {"on_each_member's_sign": {"agree": 4, "disagree": 0}, "on_each_pair's_order": {"agree": 5, "disagree": 0, "too_close_to_tell": 1}, "mean_difference": 0.08, "mean_absolute_difference_as_percent_of_the_mean_size": 16.2, "mean_absolute_difference_in_changes_between_members_as_percent_of_their_mean_size": 14.0}, "r²SCAN-D4 against ωB97M-V": {"on_each_member's_sign": {"agree": 4, "disagree": 0}, "on_each_pair's_order": {"agree": 5, "disagree": 0, "too_close_to_tell": 1}, "mean_difference": 0.0825, "mean_absolute_difference_as_percent_of_the_mean_size": 14.8, "mean_absolute_difference_in_changes_between_members_as_percent_of_their_mean_size": 18.6}, "B2GP-PLYP-D3(BJ) against ωB97M-V": {"on_each_member's_sign": {"agree": 4, "disagree": 0}, "on_each_pair's_order": {"agree": 5, "disagree": 0, "too_close_to_tell": 1}, "mean_difference": 0.03, "mean_absolute_difference_as_percent_of_the_mean_size": 6.5, "mean_absolute_difference_in_changes_between_members_as_percent_of_their_mean_size": 6.9}, "CCSD(T) against ωB97M-V": {"on_each_member's_sign": {"agree": 4, "disagree": 0}, "on_each_pair's_order": {"agree": 5, "disagree": 0, "too_close_to_tell": 1}, "mean_difference": 0.03, "mean_absolute_difference_as_percent_of_the_mean_size": 3.2, "mean_absolute_difference_in_changes_between_members_as_percent_of_their_mean_size": 0.7}}}, {"quantity": "the threshold at 0 K of dissociative ionisation, in eV", "methods_and_checks": ["A threshold is the least energy that an electron has to bring for the parts at rest, with no barrier or resonance calculated, and a negative one means that the step gives out energy. Single points in PySCF, in a triple-zeta basis with diffuse functions (quadruple zeta for CCSD(T)), on ωB97X-D3(BJ) structures, with a shared spin–orbit shift and, unless the value is vertical, zero-point energy. A member may never have been made. Each ion has the lowest form that any start reached. Other isomers weren't searched for, and may lie lower. The check that follows covers only the members that are marked as within it. On 16 measured thresholds of dissociative ionisation (of halomethanes, three hydrides and three carbonyls), ωB97M-V is off by a mean of 0.25 eV (2.1%), which passes the limit of 3% that was set beforehand, as do its trends."], "members": [{"member": "e⁻ + Mg(SiMe3)Cl → Mg(SiMe3)⁺ + Cl + 2 e⁻", "ωB97M-V": 10.59, "PBE0-D3(BJ)": 10.56, "r²SCAN-D4": 10.7, "B2GP-PLYP-D3(BJ)": 10.54, "CCSD(T)": 10.69}, {"member": "e⁻ + Al(SiMe3)Cl → Al(SiMe3)⁺ + Cl + 2 e⁻", "ωB97M-V": 10.45, "PBE0-D3(BJ)": 10.56, "r²SCAN-D4": 10.7, "B2GP-PLYP-D3(BJ)": 10.47, "CCSD(T)": 10.6}, {"member": "e⁻ + Se(SiMe3)Cl → Se(SiMe3)⁺ + Cl + 2 e⁻", "ωB97M-V": 11.05, "PBE0-D3(BJ)": 11.04, "r²SCAN-D4": 11.02, "B2GP-PLYP-D3(BJ)": 10.96, "CCSD(T)": 11.06}, {"member": "e⁻ + Te(SiMe3)Cl → Te(SiMe3)⁺ + Cl + 2 e⁻", "ωB97M-V": 10.52, "PBE0-D3(BJ)": 10.51, "r²SCAN-D4": 10.48, "B2GP-PLYP-D3(BJ)": 10.42, "CCSD(T)": 10.5}], "agreement": {"margin": 0.05, "all methods": {"on_each_member's_sign": {"agree": 4, "disagree": 0}, "on_each_pair's_order": {"agree": 3, "disagree": 1, "too_close_to_tell": 2}}, "PBE0-D3(BJ) against ωB97M-V": {"on_each_member's_sign": {"agree": 4, "disagree": 0}, "on_each_pair's_order": {"agree": 3, "disagree": 0, "too_close_to_tell": 3}, "mean_difference": 0.015, "mean_absolute_difference_as_percent_of_the_mean_size": 0.4, "mean_absolute_difference_in_changes_between_members_as_percent_of_their_mean_size": 22.5}, "r²SCAN-D4 against ωB97M-V": {"on_each_member's_sign": {"agree": 4, "disagree": 0}, "on_each_pair's_order": {"agree": 4, "disagree": 1, "too_close_to_tell": 1}, "mean_difference": 0.0725, "mean_absolute_difference_as_percent_of_the_mean_size": 1.0, "mean_absolute_difference_in_changes_between_members_as_percent_of_their_mean_size": 54.0}, "B2GP-PLYP-D3(BJ) against ωB97M-V": {"on_each_member's_sign": {"agree": 4, "disagree": 0}, "on_each_pair's_order": {"agree": 5, "disagree": 0, "too_close_to_tell": 1}, "mean_difference": -0.055, "mean_absolute_difference_as_percent_of_the_mean_size": 0.6, "mean_absolute_difference_in_changes_between_members_as_percent_of_their_mean_size": 21.4}, "CCSD(T) against ωB97M-V": {"on_each_member's_sign": {"agree": 4, "disagree": 0}, "on_each_pair's_order": {"agree": 5, "disagree": 1}, "mean_difference": 0.06, "mean_absolute_difference_as_percent_of_the_mean_size": 0.7, "mean_absolute_difference_in_changes_between_members_as_percent_of_their_mean_size": 32.1}}}, {"quantity": "the threshold at 0 K of dissociative attachment, with the electron on what remains, in eV", "methods_and_checks": ["A threshold is the least energy that an electron has to bring for the parts at rest, with no barrier or resonance calculated, and a negative one means that the step gives out energy. Single points in PySCF, in a triple-zeta basis with diffuse functions (quadruple zeta for CCSD(T)), on ωB97X-D3(BJ) structures, with a shared spin–orbit shift and, unless the value is vertical, zero-point energy. A member may never have been made. Each ion has the lowest form that any start reached. Other isomers weren't searched for, and may lie lower. Thresholds of attachment aren't checked against measurements."], "members": [{"member": "e⁻ + Mg(SiMe3)Cl → Mg(SiMe3)⁻ + Cl", "ωB97M-V": 3.99, "PBE0-D3(BJ)": 3.89, "r²SCAN-D4": 4.03, "B2GP-PLYP-D3(BJ)": 3.97, "CCSD(T)": 3.86}, {"member": "e⁻ + Al(SiMe3)Cl → Al(SiMe3)⁻ + Cl", "ωB97M-V": 3.51, "PBE0-D3(BJ)": 3.48, "r²SCAN-D4": 3.56, "B2GP-PLYP-D3(BJ)": 3.5, "CCSD(T)": 3.32}, {"member": "e⁻ + Se(SiMe3)Cl → Se(SiMe3)⁻ + Cl", "ωB97M-V": 0.24, "PBE0-D3(BJ)": 0.3, "r²SCAN-D4": 0.22, "B2GP-PLYP-D3(BJ)": 0.16, "CCSD(T)": 0.09}, {"member": "e⁻ + Te(SiMe3)Cl → Te(SiMe3)⁻ + Cl", "ωB97M-V": 0.46, "PBE0-D3(BJ)": 0.51, "r²SCAN-D4": 0.45, "B2GP-PLYP-D3(BJ)": 0.42, "CCSD(T)": 0.33}], "agreement": {"margin": 0.05, "all methods": {"on_each_member's_sign": {"agree": 4, "disagree": 0}, "on_each_pair's_order": {"agree": 6, "disagree": 0}}, "PBE0-D3(BJ) against ωB97M-V": {"on_each_member's_sign": {"agree": 4, "disagree": 0}, "on_each_pair's_order": {"agree": 6, "disagree": 0}, "mean_difference": -0.005, "mean_absolute_difference_as_percent_of_the_mean_size": 2.9, "mean_absolute_difference_in_changes_between_members_as_percent_of_their_mean_size": 3.9}, "r²SCAN-D4 against ωB97M-V": {"on_each_member's_sign": {"agree": 4, "disagree": 0}, "on_each_pair's_order": {"agree": 6, "disagree": 0}, "mean_difference": 0.015, "mean_absolute_difference_as_percent_of_the_mean_size": 1.5, "mean_absolute_difference_in_changes_between_members_as_percent_of_their_mean_size": 1.8}, "B2GP-PLYP-D3(BJ) against ωB97M-V": {"on_each_member's_sign": {"agree": 4, "disagree": 0}, "on_each_pair's_order": {"agree": 6, "disagree": 0}, "mean_difference": -0.0375, "mean_absolute_difference_as_percent_of_the_mean_size": 1.8, "mean_absolute_difference_in_changes_between_members_as_percent_of_their_mean_size": 1.6}, "CCSD(T) against ωB97M-V": {"on_each_member's_sign": {"agree": 4, "disagree": 0}, "on_each_pair's_order": {"agree": 6, "disagree": 0}, "mean_difference": -0.15, "mean_absolute_difference_as_percent_of_the_mean_size": 7.3, "mean_absolute_difference_in_changes_between_members_as_percent_of_their_mean_size": 1.4}}}]}